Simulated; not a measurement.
{"formula": "FeF2", "space_group": "P4_2/mnm", "property": "the elastic constants, and the bulk, shear and Young's moduli", "method": {"name": "small strains, starting from the crystal as relaxed in optB88-vdW", "program": "VASP 6.6.1", "run_in": "optB88-vdW", "as_run": ["VASP strained the relaxed crystal, in optB88-vdW."], "in_general": "The cell is strained slightly along each independent direction, its atoms are relaxed, and the elastic constants are read from the stresses, in the ground state's own method and magnetic order. The moduli are Hill's means for a dense polycrystal at 0 K. They say how a perfect crystal gives at first, and nothing of when it yields or breaks. Our DFT code, VASP or ABINIT gives the forces and stresses, and our own scripts fit the constants to them. Outside our DFT code they also relax the atoms, and they correct VASP's stress for its cutoff."}, "notes": ["VASP strained the relaxed crystal, in optB88-vdW."], "caution": "Some of these results are doubtful; see the notes after them.", "structure": {"cell": {"a": 4.678, "c": 3.347}, "sites": [["Fe", "2a", 0, 0, 0], ["F", "4f", 0.2997, 0.2997, 0]], "relaxed_in": "optB88-vdW", "starting_structure": "a measured one from the Crystallography Open Database"}, "values": {"bulk_modulus_in_GPa": 103, "shear_modulus_in_GPa": 31, "Young's_modulus_in_GPa": 84}, "notes_on_the_results": {"notes": ["Elastic constants in GPa (atoms relaxed under strains of about 1%, x along a and y in the plane of a and b): C₁₁ = 115, C₁₂ = 94.6, C₁₃ = 86.7, C₃₃ = 167, C₄₄ = 33.3, C₆₆ = 74.7.", "A polycrystal, by Hill's mean: bulk modulus 103 GPa, shear modulus 30.9 GPa, Young's modulus 84.3 GPa, Poisson's ratio 0.36. The crystal is so anisotropic that the mean is only a rough guide, since Reuss's and Voigt's bounds put the shear modulus between 24.9 and 36.9 GPa."]}, "run_times": {"this_calculation": ["The learned potential PET-OMat, finite-difference Hessian to precondition DFT's relaxation, 5 runs (6 atoms): 7 s each on 4 vCPUs (AMD EPYC), summing to 35 s.", "VASP, optB88-vdW relaxation in a fixed cell for the elastic constants, 5 runs (6 atoms, 4,500 k-points, spin-polarised, 3 steps): 10 min to 2.5 h each on 16 vCPUs, summing to 5.8 h.", "Together these used 93 vCPU-hours."]}}